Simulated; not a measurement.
{"material": "amorphous In₃₈Sn₃₅Zn₂₇ oxide", "family": "amorphous oxide semiconductors", "design": {"base": "Sn", "second": "Zn", "second_percent": 27, "third": "In", "third_percent": 38, "fourth": null, "fourth_percent": 0}, "nominal_atomic_percent": {"In": 14.96, "O": 60.63, "Sn": 13.78, "Zn": 10.63}, "method": "One cell of this glass, which learned potentials quenched from the melt and DFT then relaxed. One cell's values scatter about the glass's. Springs kept the hot anions from pairing. So fast a quench leaves more disorder than a real glass has, and the composition may really crystallise or unmix. VASP then calculated the cells in r²SCAN+rVV10 at one k-point, without spin. A cell counts as relaxed if no force is over 0.15 eV/Å. A learned potential proposes how the ions follow a strain or a field, and directions in which it slides are pinned. That can leave one cell's modulus a fifth too high. The moduli are Voigt's averages, an upper bound. Neighbours are counted within 1.32 times the cation's usual distance to its three nearest anions, and their means are over the cations. The mean bond length averages each kind of bond's median. The formation energy is from the elements' crystals and molecules, whose runs had their own cutoff and k-meshes, with no correction. The electrons' responses are plain r²SCAN's. ε∞ is from our DFT code, by perturbation theory on a 3×3×3 mesh, with the cells as VASP had relaxed them. The ions' part of κ is VASP's, with Born charges from a finite field at one k-point. The spectrum is VASP's, of independent electrons on a 3×3×3 mesh, with the empty bands raised by HSE06's shift. Tauc's line is fitted where α is 30,000 to 200,000 per cm, and no gap is given where it ends well below the cells' lowest transitions. The index is at 633 nm, from our DFT code's ε∞, with that spectrum's dispersion.", "check_against_measurements": {"summary": "Against measurements on dense films and bulk glasses of oxides and oxynitrides, this method's mean error, and its root-mean-square error in a change, were: density 1% low and 5% (45 cases); Young's modulus 18% low and 21% (29 cases); index 1% high and 3% (34 cases); dielectric constant κ 3% low and 37% (76 cases); Tauc gap 13% low and 23% (31 cases, and 1 with no value). Over amorphous materials of all sorts, they were 1% high and 2% for 50 bond lengths, and 1% high and 13% for 53 coordination numbers. No formation energy or thermal conductivity was compared. Those cases had ε∞ from VASP's finite field at one k-point, so the index and κ with our DFT code's ε∞ haven't been compared with measurements.", "properties": {"density": {"bar": "met", "least_change_taken_as_resolved": "12%"}, "Young's modulus": {"bar": "missed, with an error in a change of 21% (23% among films), against a bar of 11% and 64% for predicting no change", "least_change_taken_as_resolved": "26%"}, "refractive index": {"bar": "missed, with an error in a change of 4.1% among films, against a bar of 3.5% and 19% for predicting no change", "least_change_taken_as_resolved": "7%"}, "dielectric constant κ": {"bar": "missed, with an error in a change of 37% (45% among films), against a bar of 15% and 90% for predicting no change", "least_change_taken_as_resolved": "57%"}, "mean bond length": {"bar": "missed, with an error in a change of 2.7% among films, against a bar of 2% and 22% for predicting no change", "least_change_taken_as_resolved": "4%"}, "mean coordination number": {"bar": "missed, with an error in a change of 13% (15% among films), against a bar of 10% and 69% for predicting no change", "least_change_taken_as_resolved": "17%"}}}, "atoms_in_the_cell": {"In": 14, "O": 60, "Sn": 14, "Zn": 11}, "density_g_per_cm3": 6.651, "youngs_modulus_gpa": 126.11, "mean_coordination": 5.41, "mean_bond_length_angstrom": 2.093, "formation_energy_ev_per_atom": -1.732, "static_dielectric_constant": 15.391, "refractive_index": 2.183, "bulk_modulus_gpa": 116.115, "shear_modulus_gpa": 47.806, "electronic_dielectric_constant": 4.475, "hse06_gap_between_levels_at_gamma_ev": 2.276, "failures": [], "structure_from_the_learned_potential": {"cubic_cell_side_angstrom": 10.751, "positions_angstrom": {"In": [[10.268, 2.246, 6.766], [5.604, 8.739, 9.033], [10.52, 2.872, 3.51], [5.364, 10.365, 2.811], [7.245, 2.347, 5.359], [2.56, 7.805, 9.625], [5.115, 10.597, 6.276], [1.819, 4.747, 6.941], [0.157, 9.696, 4.938], [7.799, 10.149, 10.715], [2.446, 1.837, 4.889], [2.291, 2.717, 10.011], [8.856, 6.963, 10.626], [5.957, 7.616, 4.767]], "O": [[1.59, 8.621, 6.246], [5.692, 6.059, 0.965], [0.847, 8.996, 8.836], [5.931, 3.905, 9.552], [3.1, 6.586, 0.479], [7.55, 8.24, 9.546], [6.663, 9.577, 7.274], [9.351, 8.907, 0.741], [9.587, 8.681, 6.538], [3.657, 0.869, 3.177], [4.551, 8.381, 3.229], [0.145, 6.619, 0.416], [5.591, 2.915, 4.198], [6.417, 3.602, 1.759], [0.767, 3.197, 5.325], [3.332, 3.28, 6.345], [0.483, 3.09, 0.224], [3.893, 1.691, 9.019], [5.631, 4.482, 6.629], [0.1, 0.371, 0.922], [0.615, 0.486, 6.301], [8.577, 3.749, 6.48], [7.812, 7.189, 1.826], [6.8, 6.812, 6.574], [0.213, 5.981, 5.977], [5.449, 1.189, 1.258], [1.885, 6.662, 3.543], [3.474, 6.053, 5.759], [2.759, 0.968, 0.565], [9.381, 10.427, 3.707], [8.779, 2.992, 9.266], [6.324, 0.234, 4.617], [1.06, 1.202, 8.948], [8.583, 0.982, 6.359], [1.692, 6.48, 8.222], [4.596, 6.881, 8.988], [3.188, 3.584, 3.57], [1.931, 9.564, 3.754], [3.673, 3.615, 0.729], [1.039, 1.293, 3.384], [7.682, 8.508, 4.409], [9.103, 0.146, 9.232], [9.377, 6.502, 8.471], [3.195, 0.48, 6.369], [4.939, 9.223, 0.399], [8.481, 4.895, 0.673], [0.161, 4.675, 2.674], [3.367, 4.324, 8.85], [3.501, 9.672, 8.865], [7.313, 10.111, 2.02], [4.438, 8.559, 5.878], [5.763, 5.709, 3.897], [1.874, 8.992, 0.922], [6.229, 0.134, 9.528], [8.528, 2.501, 3.667], [10.367, 7.955, 3.531], [6.027, 1.708, 7.081], [8.554, 5.508, 4.001], [8.396, 1.627, 0.711], [0.391, 3.691, 8.039]], "Sn": [[8.713, 8.728, 2.713], [2.868, 7.989, 4.71], [4.442, 4.433, 4.906], [4.543, 2.663, 2.325], [1.867, 10.5, 7.73], [7.433, 3.269, 0.008], [10.603, 6.066, 4.033], [1.824, 0.006, 2.06], [4.417, 0.325, 10.429], [10.131, 1.595, 10.191], [7.164, 5.397, 2.386], [0.186, 7.497, 7.42], [4.434, 5.183, 10.435], [4.811, 3.089, 7.899]], "Zn": [[7.762, 5.331, 5.818], [8.026, 8.015, 7.547], [9.393, 4.566, 8.193], [8.066, 10.133, 5.365], [1.519, 7.205, 1.702], [10.656, 4.79, 0.733], [4.605, 7.596, 1.441], [8.34, 0.988, 2.577], [0.221, 9.465, 10.639], [4.943, 6.291, 7.199], [7.569, 0.584, 8.016]]}}, "structure_relaxed_by_dft": {"cubic_cell_side_angstrom": 10.73, "positions_angstrom": {"In": [[10.248, 2.25, 6.746], [5.589, 8.726, 9.0], [10.494, 2.863, 3.482], [5.347, 10.338, 2.808], [7.236, 2.339, 5.342], [2.553, 7.792, 9.624], [5.106, 10.583, 6.256], [1.824, 4.744, 6.937], [0.157, 9.692, 4.924], [7.784, 10.125, 10.698], [2.431, 1.831, 4.88], [2.283, 2.715, 9.98], [8.832, 6.949, 10.611], [5.942, 7.597, 4.759]], "O": [[1.592, 8.615, 6.245], [5.699, 6.04, 0.952], [0.843, 8.983, 8.814], [5.92, 3.892, 9.523], [3.092, 6.559, 0.489], [7.525, 8.216, 9.533], [6.654, 9.565, 7.251], [9.331, 8.886, 0.751], [9.57, 8.682, 6.519], [3.649, 0.866, 3.174], [4.534, 8.358, 3.221], [0.145, 6.617, 0.4], [5.567, 2.9, 4.19], [6.398, 3.586, 1.753], [0.758, 3.214, 5.299], [3.327, 3.268, 6.327], [0.485, 3.076, 0.237], [3.891, 1.688, 8.996], [5.632, 4.47, 6.603], [0.096, 0.368, 0.922], [0.626, 0.503, 6.28], [8.567, 3.738, 6.474], [7.801, 7.166, 1.836], [6.776, 6.805, 6.575], [0.218, 5.976, 5.98], [5.446, 1.188, 1.246], [1.878, 6.64, 3.551], [3.465, 6.043, 5.75], [2.759, 0.968, 0.564], [9.36, 10.416, 3.699], [8.765, 2.975, 9.237], [6.318, 0.236, 4.599], [1.066, 1.194, 8.929], [8.577, 0.985, 6.342], [1.697, 6.47, 8.216], [4.589, 6.867, 8.977], [3.166, 3.584, 3.546], [1.93, 9.548, 3.745], [3.669, 3.599, 0.716], [1.031, 1.288, 3.373], [7.673, 8.473, 4.413], [9.097, 0.126, 9.211], [9.363, 6.503, 8.449], [3.193, 0.49, 6.358], [4.923, 9.199, 0.388], [8.465, 4.877, 0.658], [0.139, 4.677, 2.657], [3.362, 4.324, 8.817], [3.499, 9.656, 8.843], [7.284, 10.08, 2.016], [4.425, 8.551, 5.868], [5.735, 5.698, 3.879], [1.879, 8.967, 0.914], [6.229, 0.15, 9.512], [8.498, 2.523, 3.646], [10.344, 7.936, 3.528], [6.017, 1.7, 7.058], [8.528, 5.495, 4.01], [8.38, 1.62, 0.711], [0.408, 3.676, 8.034]], "Sn": [[8.691, 8.716, 2.715], [2.859, 7.973, 4.702], [4.423, 4.423, 4.889], [4.53, 2.653, 2.32], [1.868, 10.479, 7.71], [7.412, 3.251, 0.003], [10.572, 6.047, 4.038], [1.817, 0.004, 2.047], [4.415, 0.328, 10.405], [10.111, 1.587, 10.169], [7.155, 5.373, 2.388], [0.192, 7.492, 7.407], [4.425, 5.174, 10.411], [4.806, 3.083, 7.875]], "Zn": [[7.728, 5.312, 5.833], [8.014, 7.993, 7.542], [9.389, 4.568, 8.188], [8.047, 10.088, 5.395], [1.508, 7.189, 1.713], [10.644, 4.783, 0.714], [4.605, 7.569, 1.442], [8.298, 0.986, 2.582], [0.213, 9.44, 10.61], [4.931, 6.276, 7.193], [7.563, 0.596, 8.004]]}}, "run_times": ["r²SCAN response to a field in our DFT code, 4 runs (99 to 104 atoms): 27 to 36 s each on one H100."]}